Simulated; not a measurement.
{"material": "amorphous Sc₀.₉Hf₀.₁O₁.₅₅ on monolayer MoS₂", "family": "amorphous insulators on monolayer channels", "design": {"channel": "MoS2", "host": "Sc", "guest": "Hf", "share": 0.1, "nitrogen": 0}, "what": "one periodic stack of partly crystallised Sc₀.₉Hf₀.₁O₁.₅₅ and monolayer MoS₂, with two interfaces", "formula": "Hf5Mo12Sc42H8O77S24", "method": "A stack is periodic, with one perfect trigonal prismatic sheet of 12 formula units between the two faces of a film of the insulator. The film was melted and quenched alone by the learned potential PET-MAD, with every mass set to 25 u, and four hydrogens on each face, which extra anions balance (two H₂O in an oxide). Restraints kept it within 21 Å, the anions apart, and each hydrogen on an anion near its face. That potential, with D3's dispersion, laid the sheet on the film and set the stack's height. Then r²SCAN+rVV10 relaxed its atoms for up to about eight steps at Γ, and r²SCAN at one other k-point lined up the sheet and the film's middle by the potentials at their atoms. The insulator's edges are medians over 6 cells of the glass alone, which PET-MAD quenched and r²SCAN relaxed. They are from PBE0 with 1/ε∞ of exact exchange, in one snapshot of PET-MAD's zero-point and 300 K vibrations. The sheet is cut from the 2H crystal, as r²SCAN+rVV10 relaxes that. Its edges are the free sheet's in HSE06, each moved as spin–orbit coupling moves r²SCAN's. The code is our DFT code, but for the crystal, the spin–orbit shifts and the glass's ε∞, which are VASP's.", "check_against_measurements": {"summary": "This method failed its check, against 20 barriers for holes by photoemission on MoS₂ and WS₂ of one or more layers. A change of insulator was 1.31 eV off (root mean square), where 0.5 was allowed and predicting no change gives 1.28. The values were 1.0 eV off, and the worst, one each of TiO₂ and ZnO, 2.5 eV. Three changes of channel on silica were 0.95 eV off, against 0.57. Six conduction edges by internal photoemission were from 0.4 eV too low to 1.4 eV too high. These figures are from before hydrogen was tethered to the anions in the melt. The channel's gap, which the barrier for electrons subtracts, is unchecked, as are the density, the permittivity and the bonds.", "properties": {}}, "caveats": ["The barriers rest on the dipoles of the film's faces, which the potential and the assumed amount of hydrogen set, and the standard errors leave that out. The potential feels no long-range field, and nothing keeps a film unpolarised. So a stack's barriers are for the film's middle, between faces whose own can differ by 2 eV. An insulator that is grown on a sheet may meet it quite differently, and its screening of the sheet's gap isn't included.", "A stack has a gap if r²SCAN gives it over 0.3 eV at its one k-point. The others are averaged in, and the mean is unsound if they are the majority.", "By our own rule, a cell is partly crystallised if its cations' strongest Bragg peak is over half a perfect crystal's. Glassy ones have 0.15 to 0.4 of it, and some lie between.", "The hybrid's gaps of these glasses can miss those of real films by about 2 eV either way. Silica's is 9.9 eV against a measured 8.9 (Afanas'ev and Stesmans, 2000).", "The quick quench leaves defects in some films, such as molecules of water, or silicon with under four anions."], "this_stack": {"electron_barrier_ev": 3.061, "hole_barrier_ev": 0.697, "r2scan_gap_at_one_k_point_ev": 1.861}, "mean_of_all_stacks": {"electron_barrier_ev": 2.946, "hole_barrier_ev": 0.813, "percent_with_a_gap": 100.0}, "partly_crystallised": true, "strongest_bragg_peak_of_the_cations": 0.523, "closest_pair_across_without_hydrogen": {"atoms": "S–O", "angstrom": 2.93}, "hydrogens_on_no_anion": 0, "oxygens_with_two_or_more_hydrogens": 0, "quench_ps": 14.1, "structure_from_learned_potential": {"lattice_angstrom": [[11.0, 0.0, 0.0], [-5.5, 9.526, 0.0], [0.0, 0.0, 23.223]], "sites_fractional": [["Mo", 0.1393, 0.6562, 0.0553], ["S", 0.803, 0.3212, 0.9882], ["S", 0.81, 0.3236, 0.1206], ["Mo", 0.3035, 0.987, 0.0589], ["S", 0.9721, 0.6572, 0.9889], ["S", 0.9728, 0.6547, 0.123], ["Mo", 0.1375, 0.1546, 0.0562], ["S", 0.8054, 0.8219, 0.9899], ["S", 0.8055, 0.8236, 0.124], ["Mo", 0.3059, 0.4906, 0.0555], ["S", 0.9732, 0.1533, 0.9884], ["S", 0.9724, 0.1575, 0.1226], ["Mo", 0.4727, 0.8221, 0.057], ["S", 0.141, 0.4907, 0.9872], ["S", 0.1387, 0.4901, 0.1214], ["Mo", 0.4718, 0.3246, 0.0584], ["S", 0.1391, 0.9877, 0.9908], ["S", 0.1364, 0.9892, 0.1246], ["Mo", 0.639, 0.6566, 0.0571], ["S", 0.3065, 0.3224, 0.9898], ["S", 0.3005, 0.3227, 0.1225], ["Mo", 0.8061, 0.9889, 0.0564], ["S", 0.4741, 0.6575, 0.9896], ["S", 0.4714, 0.6552, 0.1236], ["Mo", 0.6388, 0.1542, 0.0569], ["S", 0.3074, 0.8249, 0.9901], ["S", 0.3039, 0.8189, 0.1241], ["Mo", 0.8059, 0.4903, 0.0556], ["S", 0.4681, 0.156, 0.9941], ["S", 0.4734, 0.1566, 0.1252], ["Mo", 0.9713, 0.8219, 0.057], ["S", 0.6371, 0.4894, 0.99], ["S", 0.6416, 0.4914, 0.1243], ["Mo", 0.9747, 0.3224, 0.054], ["S", 0.6389, 0.9882, 0.9899], ["S", 0.6403, 0.9893, 0.1239], ["O", 0.4573, 0.9815, 0.6688], ["O", 0.7016, 0.4405, 0.603], ["O", 0.7478, 0.5714, 0.7266], ["O", 0.9354, 0.4381, 0.8313], ["O", 0.0845, 0.1186, 0.5355], ["Sc", 0.154, 0.3189, 0.4153], ["Sc", 0.1767, 0.275, 0.263], ["Sc", 0.2042, 0.8253, 0.3133], ["Sc", 0.0078, 0.9566, 0.3346], ["Sc", 0.1584, 0.7911, 0.5536], ["Sc", 0.3528, 0.1468, 0.3785], ["O", 0.234, 0.044, 0.4498], ["Sc", 0.4942, 0.9606, 0.5838], ["Hf", 0.3606, 0.6181, 0.6348], ["O", 0.0303, 0.1096, 0.4003], ["O", 0.9994, 0.6032, 0.5897], ["Sc", 0.2195, 0.2479, 0.7326], ["O", 0.0007, 0.7963, 0.5126], ["O", 0.2746, 0.3836, 0.3364], ["O", 0.2902, 0.2303, 0.6545], ["O", 0.6183, 0.2012, 0.781], ["Sc", 0.8305, 0.6332, 0.3541], ["O", 0.9975, 0.0985, 0.2848], ["Sc", 0.8958, 0.5599, 0.7805], ["Sc", 0.2595, 0.8071, 0.6912], ["Sc", 0.7354, 0.2631, 0.8491], ["Sc", 0.3526, 0.1769, 0.5113], ["Sc", 0.2538, 0.572, 0.3368], ["Sc", 0.07, 0.374, 0.8412], ["O", 0.5623, 0.8283, 0.6146], ["O", 0.7533, 0.2049, 0.3995], ["O", 0.7953, 0.9218, 0.8246], ["O", 0.8132, 0.5364, 0.4348], ["Sc", 0.3942, 0.5889, 0.7753], ["O", 0.6968, 0.5928, 0.2826], ["O", 0.1451, 0.6296, 0.2829], ["Hf", 0.4182, 0.5077, 0.5073], ["O", 0.3726, 0.3401, 0.4504], ["O", 0.8342, 0.7314, 0.6115], ["Hf", 0.3432, 0.7368, 0.4568], ["O", 0.4546, 0.6761, 0.3135], ["O", 0.3902, 0.8947, 0.2662], ["Sc", 0.6774, 0.2272, 0.6983], ["O", 0.8066, 0.9147, 0.4902], ["O", 0.6799, 0.0895, 0.5175], ["O", 0.512, 0.584, 0.5999], ["O", 0.6204, 0.6065, 0.389], ["O", 0.5319, 0.3352, 0.3539], ["Sc", 0.9736, 0.9434, 0.6428], ["O", 0.3695, 0.257, 0.7926], ["O", 0.2599, 0.5193, 0.8359], ["O", 0.214, 0.028, 0.3221], ["Sc", 0.1695, 0.2758, 0.5979], ["Sc", 0.5977, 0.4301, 0.4335], ["O", 0.8013, 0.1385, 0.721], ["Sc", 0.9081, 0.068, 0.7706], ["O", 0.1921, 0.4367, 0.6629], ["O", 0.0819, 0.0445, 0.7635], ["Hf", 0.8632, 0.5831, 0.6529], ["O", 0.0125, 0.3165, 0.475], ["O", 0.479, 0.0667, 0.3648], ["O", 0.3803, 0.9076, 0.5066], ["Hf", 0.6891, 0.8032, 0.4217], ["O", 0.6929, 0.436, 0.8362], ["O", 0.2343, 0.9566, 0.8552], ["O", 0.3019, 0.5371, 0.4359], ["Sc", 0.973, 0.4473, 0.2761], ["O", 0.0382, 0.1488, 0.6677], ["O", 0.8311, 0.9731, 0.5972], ["Sc", 0.6744, 0.2616, 0.5556], ["O", 0.7458, 0.921, 0.3502], ["O", 0.0703, 0.2912, 0.7654], ["Sc", 0.661, 0.2515, 0.3246], ["O", 0.372, 0.337, 0.5603], ["Sc", 0.8993, 0.3973, 0.4221], ["O", 0.1656, 0.9202, 0.6288], ["Sc", 0.4957, 0.511, 0.315], ["O", 0.844, 0.4492, 0.3414], ["O", 0.8161, 0.8904, 0.7091], ["O", 0.8703, 0.1778, 0.8558], ["O", 0.452, 0.1372, 0.5795], ["O", 0.1493, 0.6467, 0.4932], ["O", 0.5427, 0.8801, 0.4138], ["O", 0.7581, 0.3485, 0.2453], ["O", 0.5409, 0.1162, 0.879], ["O", 0.5706, 0.6072, 0.8043], ["O", 0.3979, 0.3789, 0.2443], ["O", 0.0462, 0.7072, 0.7217], ["Sc", 0.8411, 0.5949, 0.5207], ["O", 0.6393, 0.5688, 0.5054], ["Sc", 0.6845, 0.7714, 0.5641], ["Sc", 0.0514, 0.4643, 0.5407], ["O", 0.2575, 0.4964, 0.5566], ["O", 0.9791, 0.286, 0.5904], ["Sc", 0.7609, 0.7569, 0.783], ["O", 0.3598, 0.7014, 0.7151], ["O", 0.0362, 0.3789, 0.3606], ["O", 0.9992, 0.7713, 0.3109], ["O", 0.2921, 0.973, 0.7449], ["O", 0.6995, 0.0992, 0.2945], ["O", 0.5493, 0.2399, 0.4752], ["O", 0.5318, 0.2868, 0.6928], ["Sc", 0.5442, 0.9079, 0.3243], ["O", 0.2893, 0.7482, 0.6087], ["Sc", 0.0213, 0.9632, 0.4688], ["Sc", 0.3547, 0.0898, 0.6595], ["Sc", 0.4946, 0.4025, 0.634], ["O", 0.8704, 0.4145, 0.6972], ["O", 0.6904, 0.1439, 0.6216], ["Sc", 0.5528, 0.4249, 0.7659], ["Sc", 0.9878, 0.3099, 0.6824], ["O", 0.5207, 0.7232, 0.4967], ["O", 0.8892, 0.8206, 0.4027], ["Sc", 0.8684, 0.1289, 0.3392], ["Sc", 0.4118, 0.1057, 0.8094], ["Sc", 0.5721, 0.07, 0.4448], ["O", 0.2708, 0.7491, 0.379], ["Sc", 0.1006, 0.8852, 0.7861], ["O", 0.0782, 0.3663, 0.2414], ["O", 0.423, 0.4678, 0.7132], ["Sc", 0.8862, 0.124, 0.5298], ["O", 0.8483, 0.4061, 0.5133], ["Sc", 0.7178, 0.981, 0.6623], ["O", 0.9182, 0.7314, 0.8177], ["H", 0.7316, 0.2807, 0.2148], ["H", 0.448, 0.3797, 0.2103], ["H", 0.3755, 0.8364, 0.2329], ["H", 0.7208, 0.5594, 0.2486], ["H", 0.699, 0.4978, 0.8669], ["H", 0.5034, 0.0848, 0.9169], ["H", 0.8309, 0.0778, 0.8658], ["H", 0.2077, 0.9474, 0.8951]]}, "structure_after_r2scan": {"lattice_angstrom": [[11.0, 0.0, 0.0], [-5.5, 9.526, 0.0], [0.0, 0.0, 23.223]], "sites_fractional": [["Mo", 0.0658, 0.5936, 0.05], ["S", 0.7342, 0.2617, 0.9834], ["S", 0.7332, 0.2593, 0.1166], ["Mo", 0.2323, 0.9267, 0.0522], ["S", 0.899, 0.5949, 0.9833], ["S", 0.9, 0.5931, 0.1183], ["Mo", 0.0655, 0.0931, 0.0523], ["S", 0.7322, 0.7599, 0.9842], ["S", 0.7327, 0.7604, 0.1193], ["Mo", 0.2329, 0.4275, 0.0515], ["S", 0.9001, 0.0912, 0.9845], ["S", 0.899, 0.0944, 0.1192], ["Mo", 0.3987, 0.7594, 0.0516], ["S", 0.0679, 0.4266, 0.9825], ["S", 0.065, 0.4276, 0.1173], ["Mo", 0.3991, 0.2603, 0.0523], ["S", 0.0657, 0.9271, 0.9848], ["S", 0.0651, 0.9258, 0.1194], ["Mo", 0.5658, 0.594, 0.0519], ["S", 0.2324, 0.2597, 0.9848], ["S", 0.2315, 0.2606, 0.1195], ["Mo", 0.733, 0.9267, 0.0517], ["S", 0.3998, 0.5936, 0.9843], ["S", 0.3986, 0.5935, 0.1194], ["Mo", 0.5651, 0.0929, 0.0507], ["S", 0.2336, 0.7616, 0.9838], ["S", 0.2312, 0.7583, 0.1187], ["Mo", 0.7336, 0.4279, 0.0508], ["S", 0.3971, 0.094, 0.9852], ["S", 0.4001, 0.0933, 0.1193], ["Mo", 0.8987, 0.7599, 0.0516], ["S", 0.5647, 0.427, 0.9844], ["S", 0.5683, 0.4277, 0.1185], ["Mo", 0.9008, 0.2599, 0.0502], ["S", 0.5657, 0.9249, 0.9844], ["S", 0.5656, 0.9272, 0.1186], ["O", 0.4806, 0.9978, 0.6695], ["O", 0.7209, 0.461, 0.605], ["O", 0.7639, 0.5838, 0.7294], ["O", 0.9518, 0.4522, 0.8322], ["O", 0.1042, 0.143, 0.5347], ["Sc", 0.1742, 0.3359, 0.4174], ["Sc", 0.1962, 0.2942, 0.2652], ["Sc", 0.2254, 0.8432, 0.3147], ["Sc", 0.0292, 0.9751, 0.3361], ["Sc", 0.1772, 0.8116, 0.5561], ["Sc", 0.3742, 0.1641, 0.3799], ["O", 0.254, 0.0639, 0.4513], ["Sc", 0.5163, 0.982, 0.5831], ["Hf", 0.3817, 0.6387, 0.6344], ["O", 0.0497, 0.1271, 0.4014], ["O", 0.0167, 0.6222, 0.5904], ["Sc", 0.2413, 0.2658, 0.7317], ["O", 0.0197, 0.8162, 0.5146], ["O", 0.298, 0.4045, 0.3378], ["O", 0.3053, 0.242, 0.6536], ["O", 0.637, 0.2502, 0.7841], ["Sc", 0.8499, 0.6499, 0.3546], ["O", 0.0187, 0.1168, 0.286], ["Sc", 0.9146, 0.5747, 0.7806], ["Sc", 0.2824, 0.8236, 0.6923], ["Sc", 0.7533, 0.2857, 0.8524], ["Sc", 0.3738, 0.1967, 0.5127], ["Sc", 0.2803, 0.5926, 0.341], ["Sc", 0.0855, 0.3876, 0.8427], ["O", 0.5808, 0.8469, 0.6144], ["O", 0.7733, 0.2226, 0.4007], ["O", 0.8275, 0.9435, 0.8287], ["O", 0.8324, 0.5533, 0.4354], ["Sc", 0.4099, 0.5986, 0.7766], ["O", 0.7161, 0.5972, 0.2816], ["O", 0.1683, 0.6462, 0.2867], ["Hf", 0.44, 0.5273, 0.5087], ["O", 0.3933, 0.3599, 0.4516], ["O", 0.8562, 0.756, 0.6171], ["Hf", 0.365, 0.7572, 0.459], ["O", 0.4782, 0.6953, 0.3143], ["O", 0.4098, 0.907, 0.2661], ["Sc", 0.7009, 0.2524, 0.7008], ["O", 0.8263, 0.9337, 0.4929], ["O", 0.6979, 0.1078, 0.5202], ["O", 0.5339, 0.6028, 0.6025], ["O", 0.6411, 0.6246, 0.3883], ["O", 0.5514, 0.3525, 0.3544], ["Sc", 0.993, 0.9653, 0.6533], ["O", 0.3803, 0.2641, 0.7947], ["O", 0.2752, 0.535, 0.8382], ["O", 0.2357, 0.0457, 0.3235], ["Sc", 0.1898, 0.2953, 0.5979], ["Sc", 0.6167, 0.4485, 0.434], ["O", 0.8149, 0.1567, 0.7258], ["Sc", 0.9261, 0.0829, 0.7702], ["O", 0.2157, 0.4549, 0.6657], ["O", 0.0905, 0.0407, 0.7487], ["Hf", 0.8825, 0.604, 0.6541], ["O", 0.0333, 0.3378, 0.4755], ["O", 0.5014, 0.0847, 0.3654], ["O", 0.4019, 0.9291, 0.5074], ["Hf", 0.7099, 0.8205, 0.4237], ["O", 0.7134, 0.4601, 0.845], ["O", 0.2453, 0.9749, 0.8558], ["O", 0.3213, 0.5567, 0.4365], ["Sc", 0.9981, 0.4636, 0.2793], ["O", 0.0543, 0.1721, 0.6686], ["O", 0.8509, 0.9946, 0.6018], ["Sc", 0.6941, 0.2833, 0.5574], ["O", 0.7663, 0.9388, 0.3521], ["O", 0.09, 0.2993, 0.7689], ["Sc", 0.683, 0.2709, 0.3251], ["O", 0.3948, 0.3576, 0.5616], ["Sc", 0.9193, 0.4143, 0.4234], ["O", 0.1874, 0.9345, 0.6321], ["Sc", 0.5165, 0.5276, 0.3146], ["O", 0.8637, 0.4655, 0.3426], ["O", 0.8218, 0.9068, 0.7129], ["O", 0.8861, 0.1977, 0.861], ["O", 0.472, 0.1548, 0.5808], ["O", 0.1705, 0.6677, 0.4948], ["O", 0.5663, 0.9001, 0.4159], ["O", 0.7871, 0.3723, 0.2441], ["O", 0.5609, 0.1126, 0.876], ["O", 0.5877, 0.621, 0.8068], ["O", 0.4112, 0.395, 0.2418], ["O", 0.0674, 0.7239, 0.7236], ["Sc", 0.8621, 0.6143, 0.5203], ["O", 0.661, 0.5895, 0.5058], ["Sc", 0.7083, 0.7933, 0.5677], ["Sc", 0.072, 0.4848, 0.5414], ["O", 0.2779, 0.5149, 0.5579], ["O", 0.001, 0.3086, 0.5919], ["Sc", 0.7777, 0.7718, 0.7862], ["O", 0.3839, 0.7172, 0.7159], ["O", 0.0552, 0.392, 0.3603], ["O", 0.0201, 0.7891, 0.3128], ["O", 0.3166, 0.9859, 0.7474], ["O", 0.721, 0.1188, 0.2954], ["O", 0.5694, 0.2594, 0.4763], ["O", 0.5467, 0.2994, 0.6931], ["Sc", 0.5647, 0.927, 0.3264], ["O", 0.3075, 0.7651, 0.6094], ["Sc", 0.0405, 0.9829, 0.4703], ["Sc", 0.3756, 0.1056, 0.661], ["Sc", 0.5122, 0.4192, 0.6368], ["O", 0.893, 0.4357, 0.6994], ["O", 0.7139, 0.1688, 0.624], ["Sc", 0.572, 0.4319, 0.7711], ["Sc", 0.0096, 0.3308, 0.6829], ["O", 0.54, 0.7421, 0.4987], ["O", 0.9085, 0.8383, 0.4045], ["Sc", 0.8886, 0.1458, 0.3409], ["Sc", 0.4274, 0.1163, 0.8115], ["Sc", 0.5937, 0.089, 0.4461], ["O", 0.2988, 0.7739, 0.3806], ["Sc", 0.1181, 0.8961, 0.7841], ["O", 0.099, 0.3836, 0.2391], ["O", 0.4379, 0.4713, 0.7182], ["Sc", 0.9039, 0.1403, 0.5337], ["O", 0.868, 0.4244, 0.5143], ["Sc", 0.7283, 0.0001, 0.6649], ["O", 0.9369, 0.7468, 0.8183], ["H", 0.7635, 0.3037, 0.214], ["H", 0.4647, 0.3886, 0.2105], ["H", 0.3893, 0.8321, 0.2393], ["H", 0.7374, 0.5457, 0.2535], ["H", 0.7352, 0.5359, 0.8714], ["H", 0.5348, 0.04, 0.9043], ["H", 0.8496, 0.0961, 0.8661], ["H", 0.2093, 0.968, 0.894]]}, "definitions": "The barrier for holes is the channel's valence edge less the insulator's, and that for electrons is the insulator's conduction edge less the channel's. By our own rule, the glass's valence edge passes over one filled level for every 20 anions, which in oxides usually puts it 0.2 to 0.7 eV under the highest, and with nitrogen can put it further. Its conduction edge passes over up to as many empty levels that are spread over fewer than ten atoms.", "run_times": ["r²SCAN and HSE06 on the channel in our DFT code, 2 runs (3 to 12 atoms): 8 to 30 s each on 16 vCPUs (AMD EPYC, Intel Xeon).", "melt, quench and vibrations of the glass with PET-MAD, 6 runs (102 atoms): 848 to 882 s each on 4 vCPUs (Intel Xeon).", "r²SCAN relaxation of the glass in our DFT code, 6 runs (102 atoms): 96 to 300 s each on 16 vCPUs (AMD EPYC, Intel Xeon).", "levels of the glass in our DFT code, once with HSE06 and twice with dielectric-dependent PBE0, 6 runs (102 atoms): 408 to 604 s each on 16 vCPUs (AMD EPYC, Intel Xeon).", "melt and quench of the film with PET-MAD, 16 runs (132 atoms): 2,021 to 2,594 s each on 4 vCPUs (AMD EPYC).", "relaxation of the sheet on the film with PET-MAD and D3, 16 runs (168 atoms): 514 to 681 s each on 4 vCPUs (AMD EPYC).", "r²SCAN+rVV10 relaxation of the stack in our DFT code, 16 runs (168 atoms): 72 to 140 s each on 16 vCPUs (AMD EPYC, Intel Xeon)."]}